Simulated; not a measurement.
{"formula": "La2PtSi2", "space_group": "C2/m", "property": "plasma frequency and Fermi velocity", "method": {"name": "r²SCAN", "program": "The DFT code and BoltzTraP2 26.3.1", "known_error": "In our tests on 28 metals, its plasma frequencies missed the measured ones by 13% in the median and were mostly too high, most of all in the magnets Fe and FeSn, at 1.7 and 2.6 times the measured."}, "notes": ["BoltzTraP2 interpolated the bands from 6282 irreducible k-points. The sums over the Fermi surface are at 300 K, without spin–orbit coupling. The plasma frequency is Drude's, unscreened. All electrons are taken to have one mean free path λ, which isn't calculated. Correlations that make electrons heavier are left out.", "These are the figures of the magnetic order that is given, and can change much with that order."], "caution": "The crystal's structure or ground state is in some doubt; see the notes after the results.", "structure": {"cell": {"a": 11.386, "b": 4.357, "c": 10.579, "beta": 117.52}, "sites": [["La", "4i", 0.0041, 0, 0.337], ["La", "4i", 0.1923, 0, 0.1053], ["Pt", "4i", 0.2824, 0, 0.6634], ["Si", "4i", 0.3164, 0, 0.4403], ["Si", "4i", 0.4973, 0, 0.1153]], "relaxed_in": "r²SCAN", "starting_structure": "a calculated one from the Alexandria database"}, "values": {"plasma_frequency_eV": 2.32, "rms_fermi_velocity_1e5_m_per_s": 2.74, "resistivity_times_mean_free_path_1e-16_ohm_m2": 30.6, "lowest_plasma_frequency_eV": 2.0, "highest_plasma_frequency_eV": 2.68, "resistivity_times_mean_free_path_along_best_axis_1e-16_ohm_m2": 26.1, "resistivity_times_mean_free_path_along_worst_axis_1e-16_ohm_m2": 36.6, "spin_polarisation_of_current_percent": 11}, "ground_state": {"method": "r²SCAN", "program": "dft", "energy_above_hull_meV_per_atom": 70, "magnetic_order": "ferromagnetic", "kind_of_order_is_decided_in_this_method": false}, "notes_on_the_results": {"notes": ["The plasma frequency is 2.68 eV along b, 2.22 at 19° from the normal to the bc plane and 2.00 at 19° from c, with a root mean square of 2.32.", "The resistivity times λ is 26.1 × 10⁻¹⁶ Ω m² along b, 30.8 at 3° from [101] and 36.6 at 2° from [10−1], with a harmonic mean of 30.6.", "The mean plasma frequency is 1.73 eV for the majority spin and 1.54 eV for the minority spin, which add in squares. In these sums the two spins have 0.48 and 0.16 states per eV and atom, with root-mean-square velocities of 2.34 and 3.70 × 10⁵ m/s. With one relaxation time, the current's spin polarisation is 11%, in favour of the majority spin.", "The remaining notes are on the crystal's structure and ground state.", "Another structure of this formula, one from Alexandria in space group C2/m too but with its atoms arranged differently, lies 54 meV per atom below the crystal.", "The magnetic order is undecided, since the lowest states are too close to rank with confidence. DFT often gives a metal weak moments that the real one lacks, so this one's may not be real."]}, "run_times": {"this_property": ["r²SCAN single point with band energies, 18 runs (10 atoms, 480 k-points, spin-polarised): from 37 s (bands at 257 k-points) to 92 s (bands at 320 k-points) on 16 vCPUs, summing to 17 min.", "BoltzTraP2, band interpolation and Boltzmann transport, 4 runs (10 atoms, 11 bands): from 4 s (112 irreducible k-points) to 18 s (1,876 irreducible k-points) on 4 vCPUs (AMD EPYC), summing to 32 s.", "BoltzTraP2, band interpolation and Boltzmann transport (10 atoms, 11 bands, 6,282 irreducible k-points): 91 s on 32 vCPUs (Intel Xeon).", "Together these used 5.3 vCPU-hours."]}}